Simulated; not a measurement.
{"formula": "Cu2FeAsO6", "space_group": "P1", "property": "magnetic ground state among collinear orders", "method": {"name": "r²SCAN+U (U = 2.5 eV on Fe)", "program": "dft", "known_error": "On oxides and halides with a U in our tests, it told rightly whether a magnet has a net moment or is an antiferromagnet in 158 of 184, missed measured ordered moments by 0.3 μB on average, and gave an order to 10 of 11 that really have none. Its competing phases and elements may have used one too. Put on one zero, their energies agreed within 0.13 meV per atom in nine of ten, but about one magnetic run in fifty ended in another state."}, "notes": ["The moments are spins alone, and a site's is that within a sphere whose radius is about 0.4 of its atom's shortest bond.", "A label such as Cu1 counts that element's sites, in the structure's order.", "r²SCAN binds monovalent Cu in oxides too weakly against divalent Cu and the metal, by about 0.1 eV for each Cu atom in our test against measurement. So it makes Cu₂O unstable against CuO and Cu, though the real one is stable."], "caution": "Some of these results are doubtful; see the notes after them.", "values": {"magnetic_order": "antiferromagnetic", "kind_of_order_is_decided_in_this_method": true, "net_moment_μB_per_formula_unit": 0.0, "site_moments_μB": {"Cu1": [0.66, -0.66], "Cu2": [0.64, -0.64], "Fe": [3.88, -3.88], "O3": [0.14, -0.14], "O1": [0.07, -0.07], "O5": [0.1, -0.1], "O2": [0.22, -0.22], "O4": [0.03, -0.03], "O6": [0.14, -0.14]}, "list_of_orders_from_another_structure_or_filling": [{"order": "Cu opposed to Fe (spins opposed in all of the Cu–Fe pairs at 2.77 Å, all at 2.98 Å and all at 3.37 Å)", "energy_meV_per_magnetic_atom": -5.1}, {"order": "parallel spins", "energy_meV_per_magnetic_atom": 0}, {"order": "spins opposed in none of the Cu–Fe pairs at 2.77 Å, all at 2.98 Å and all at 3.37 Å", "energy_meV_per_magnetic_atom": 7.5}, {"order": "the ground state's order (spins opposed in none of the Cu–Fe pairs at 2.77 Å, 1/3 at 2.98 Å and 2/3 at 3.37 Å)", "energy_meV_per_magnetic_atom": 9.9}]}, "structure": {"cell": {"a": 4.975, "b": 5.032, "c": 5.251, "alpha": 65.07, "beta": 62.46, "gamma": 60.73}, "sites": [["Cu", "1a", 0, 0, 0], ["Cu", "1a", 0.4921, 0.4928, 0.5268], ["Fe", "1a", 0.2091, 0.2179, 0.3807], ["As", "1a", 0.6939, 0.7022, 0.91], ["O", "1a", 0.0596, 0.7973, 0.7101], ["O", "1a", 0.3337, 0.5888, 0.1964], ["O", "1a", 0.423, 0.0446, 0.7225], ["O", "1a", 0.5984, 0.9301, 0.1666], ["O", "1a", 0.7968, 0.4544, 0.6879], ["O", "1a", 0.906, 0.3305, 0.1799]], "relaxed_in": "r²SCAN+U (U = 2.5 eV on Fe)", "starting_structure": "a calculated one from the Alexandria database"}, "ground_state": {"method": "r²SCAN+U", "program": "dft", "energy_above_hull_meV_per_atom": 99}, "notes_on_the_results": {"notes": ["By their coarse meshes of k-points, the list's energies can be several meV off.", "The runs in the list of orders had another structure, spin state or filling of the orbitals than the ground state, so their energies don't measure the coupling of its spins.", "The crystal's relaxation began in space group R3 with 10 atoms in the primitive cell, and didn't keep that symmetry.", "Spins are parallel out to 2.96 Å, and opposed in all of the Cu2–Fe pairs at 3.08 Å and in all of the Cu1–Fe pairs at 3.32 Å. The spins form (011) layers 1.5 to 2.1 Å apart, two up and two down.", "This is the lowest state found from 22 collinear starts. The list's distances and energies, per Cu or Fe atom, are from rougher runs with fewer k-points, on the structure to which parallel spins first relaxed. With the two compared states relaxed and with the full k-points, this state lies 22 meV per Cu or Fe atom below parallel spins. The order that is lowest in the list was relaxed too, and ended clearly higher. The list leaves out further states, from +15.3 up.", "This order ends lower than in the list, after a relaxation that strains the crystal by up to 3.8% and shifts atoms by up to 0.11 Å.", "Parallel spins gain 38 meV per Cu or Fe atom on leaving the crystal's symmetry, under which the electrons share a degenerate level's orbitals equally. That comes from filling some of those orbitals rather than others, together with the distortion, and mostly from the filling if the atoms hardly move. The comparison of the orders allows for it.", "The crystal has moments on Cu, which has no U, and in our tests on such compounds the gap in r²SCAN+U was typically a third of HSE06's."]}}